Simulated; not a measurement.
{"title": "Selective deposition: Hf(OtBu)₄ [tetrakis(tert-butoxo)hafnium] on a layer of the inhibitor Si(nPr)(OMe)₃ [trimethoxy(propyl)silane] on amorphous HfO₂ with 6.7 OH per nm²", "layer": {"each_molecule_binds_by": "Si(nPr)(OMe)₃ + H* → SiC₅H₁₃O₂* + CH₄O", "molecules_in_the_full_cell": 3, "molecules_per_nm2": 2.5, "note": "The layer is taken as given here, whether or not it would form and last at a process's temperature."}, "notation": "A star marks what is bound to the surface, and an inhibitor's group is written as its formula in square brackets.", "series": [{"series": "Selective deposition: Hf(OtBu)₄ [tetrakis(tert-butoxo)hafnium] on a layer of Si(nPr)(OMe)₃ [trimethoxy(propyl)silane] on each surface", "what_changes": "the surface"}, {"series": "Selective deposition: each precursor on a layer of Si(nPr)(OMe)₃ [trimethoxy(propyl)silane] on amorphous HfO₂ with 6.7 OH per nm²", "what_changes": "the precursor"}, {"series": "Selective deposition: Hf(OtBu)₄ [tetrakis(tert-butoxo)hafnium] on a layer of each inhibitor on amorphous HfO₂ with 6.7 OH per nm²", "what_changes": "the inhibitor"}], "method": {"slab": "The slab was cut from a glass that the learned potential PET-MAD-S 1.6 quenched from the melt, and that r²SCAN+rVV10 relaxed to zero stress. Its lower part is held, and carries three split water molecules. That potential placed the water, and annealed the slab, and r²SCAN+rVV10 then chose among several forms. Learned potentials proposed the layer's packing. For this record DFT relaxed all but the 49 held atoms of the slab's 165 (Hf₂₈Si₃C₁₅H₅₀O₆₉), in a periodic cell of 11.05 by 10.82 Å at 92° (1.19 nm²) that is 37.5 Å high. Those atoms and that height are the full layer's.", "dft": "Plane-wave PAW DFT, with a cutoff of 540 eV (around which the plane waves fade out), the Γ point alone, Gaussian smearing of 0.01 eV and a dipole correction. Each gas is one molecule in a box, at the same cutoff. Structures were converged on r²SCAN+rVV10's own forces, to 0.05 eV/Å, or at worst 0.1, unless a doubt says otherwise, by our optimiser, in which a learned potential only chooses the next point. Each energy is then a single point with a search for lower electronic states, magnetic ones included. The values in HSE06-D3(BJ), optB88-vdW, rev-vdW-DF2 and ωB97M-V are such single points on r²SCAN+rVV10's structures, and not those methods' own minima or saddles.", "search": "The structures were proposed by the potential PET-MAD (PET-MAD-S 1.6, learned from r²SCAN without spin), with D3(BJ) added. For binding, the whole precursor was dropped on the layer from up to 26 starts, and the lowest were briefly annealed with the layer. A reaction's own start counts as bound too, unless the potential's way in to it has a hump that would hinder it. A lower start behind such a hump is noted, or listed as a reaction if it binds by over 1.8 eV. Each search's energies count from the lowest, in DFT, of a few forms of the layer alone, among them any lower one that it had itself made. These reactions were searched, unless a note says otherwise: the sort that is fastest on the clean face and up to two others, at the roomiest places that the layer leaves, and the likeliest of a few sorts of attack on the inhibitor. For each, the precursor was lowered into the layer from up to 26 starts, held with its bonds half made, and annealed. The lowest structures were climbed to saddles, or scanned along those bonds. Where the top was low, the precursor was also drawn back out by stages, to look for a higher point on its way in. DFT then converged the best path's top and its products, but didn't follow the path between them. A saddle has a negative curvature in DFT along the reacting bonds, and may have soft unstable motions besides. Where none was reached, the top is a structure that springs held, without the springs' energy, which can lie above or below the true saddle. Where the way in has a top too, the values are for the one whose free energy at 500 K is estimated to be higher, and each rate takes whichever is higher by its own method and temperature. One search or more was repeated with springs that keep the face's reacting atoms or the attacked inhibitor in place, as its first path had strayed. That can also bar a real path, such as one that pulls an atom out of the face. A second learned potential also annealed some of the best structures, and its structure is used where DFT found that clearly lower. A lower pose or path, or another reaction altogether, may exist.", "warnings": "The optimiser's points go through the program's interface for dynamics, which can warn of a trajectory's energy whenever the search jumps to an unrelated structure. A real change of electronic state at a given structure shows against its single point, and is then listed as a doubt.", "states": "All of these are r²SCAN+rVV10's, unless a key names another method. An atom's number is its place in the cell, and a bonded neighbour is any atom within about 1.3 times the sum of the covalent radii, which at a saddle can be a mere contact. Energies count from the surface before the step, with any arriving gas far away. A slab's gap and edges are those of the whole thin slab at its k-points, surface states and underside included, so they aren't the material's own. The dipole is the whole cell's, and is positive where its positive end is on top. The room above a site is the mean distance to the inhibitors' nearest heavy atom from points 1.5, 3 and 4.5 Å above it, each counted up to 6 Å. Positions are those of the precursor and the atoms that hold it, with the vacuum along +z.", "rates": "Rates are by transition-state theory, from each named method's energies on r²SCAN+rVV10's structures, with a value for each temperature. The spread is the range of the methods' logarithms. rev-vdW-DF2 and optB88-vdW are close kin, so their agreement shows little. Gases are ideal, with their translation, rigid rotation, symmetry number and spin. Estimated vibrations come from a rule of ours, which turns a gas's rigid motions into soft vibrations and is fitted to calculated ones, so their prefactors are only typical ones. On 919 calculated states, most of them outside that fit, it misses the free energy's thermal part by 12% on average (about 13-fold in a rate at 280 °C), and by far more with bulky ligands, so it's shifted to match a like calculated state where there is one. For a bulky precursor that is bonded or reacting on an insulator's layer, that shift instead comes from fits of ours to how tightly its structure is held, made on about 4,000 calculated states. With each face left out in turn, they miss those states' thermal part by 5% on average (about threefold in a rate at 250 °C). They're less sure in the most crowded states, and at a top that is no saddle. Every site is taken to cover 0.2 nm², to match the calculated one, to ignore its neighbours and to trap each molecule that strikes it while it's empty. Desorption follows from that by detailed balance. “At once” marks a constant over kT/h, about 10¹³ s⁻¹, where this theory fails and no spread is given. A reaction's rate is how fast an unreacted site is converted for good, if that were its only reaction. A product can fall back until its by-product leaves, or until a further step uses it up, which is assumed to take a second. Only the time that a site spends unreacted is counted, so a rate can exceed that step's. The rate includes the wait for a molecule, so it can't exceed the collisions, and methods that all reach that limit may still differ on the barrier. Tunnelling, other conformers and a weakly bound molecule's free gliding are left out, so the spread isn't the whole error. These are single steps on an ideal face, and not rates of growth."}, "known_errors": ["This method's transition states missed our check against measurements: r²SCAN+rVV10 put 18 of 19, mostly of small molecules on silicon and metals, lower against the gas than experiments do, and was off by 0.38 eV on average (76% of their mean size, or 3.7 decades in a rate at 250 °C), and rev-vdW-DF2 by 0.30 eV (59%). A second check judged r²SCAN+rVV10's mean errors by pass marks that we fixed beforehand. Its measurements are mostly of small molecules, and its desorptions mostly of weakly bound ones, near 200 K. The 55 free-energy barriers to desorption from metals were 22% off, mostly too high, which passes, but is no better than guessing one value for all (rev-vdW-DF2 was 30% off, mostly too low, and misses). Without Au and Ag r²SCAN+rVV10's error is 32%, which would miss. The 31 on bare oxides and graphite were 18% off, which passes (rev-vdW-DF2 was 29% off, and misses). The 20 prefactors of desorption were 1.5 decades off, mostly too high, which only just passes, but is no better than guessing one value for all. The 16 free-energy barriers to a first reaction on metals were 26% off, mostly too low, which misses (rev-vdW-DF2 was 26% off, mostly too low, and misses). The 14 free-energy barriers to a layer's decomposition on metals were 51% off, mostly too high, which misses, and is no better than guessing one value for all (rev-vdW-DF2 was 50% off, and misses). The worst was four times too high, in a perfect layer that left its fragments no free site, and 3 more layers gave no value. The 10 chances that a precursor reacts at a collision were 4.2 decades off, too high in 8, which misses, and is no better than guessing one value for all (rev-vdW-DF2 was 4.0 decades off, too high in 8, and misses). About half of those references are our estimates from the dose that saturates a face, whereas the calculation is for its best site. The 12 chances that H₂ or CH₄ reacts at a collision with a metal were 1.6 decades off, too high in 12, which passes (rev-vdW-DF2 was 1.0 decades off, too high in 10, and passes). The 43 full layers' densities were 27% off, which misses. On metals the outcome was right for 42 of 43 molecules that react on heating, and 18 of 27 that leave whole, which misses. Another 5 of its slowest cases hadn't ended. No rate was checked for a precursor of Mo, Ru or Hf, on a native oxide, or for any precursor on a layer.", "The layer is one packing in a small periodic cell, on an ideal slab, and a missing molecule repeats in every cell. A real layer has a range of gaps, and boundaries and dirt, and can spread aside to make room. A co-reactant can also change it, as by hydrolysing a silane's remaining ligands. So these numbers don't say whether a real film grows. No barrier in a layer has been checked against a measurement.", "Forty cases on layers were searched again, from another seed and with twice the effort. In r²SCAN+rVV10, 76 bound states moved by 0.06 eV on average (5% of the binding), and three were lower by 0.2 to 0.9 eV. 126 reactions' tops moved by 0.15 eV (13% of their mean distance from the gas's level): 12 were lower by 0.2 to 1.3 eV, and 14 higher by 0.2 to 1.0. So the fastest rate at 250 °C moved over a hundredfold on 17 of 75 faces. Both searches share their potentials and their rules for sites, and can miss the same path.", "Outside the rates, energies are electronic ones, extrapolated to no smearing, with no zero-point, thermal or entropy terms and no spin–orbit coupling. They hold for this slab and coverage, and the slab's size wasn't varied for this case.", "These are calculated steps on ideal slabs, and no forecast of whether or where a film grows, even where the methods agree. A rule that we built on such steps called 22 of 50 published cases of selective deposition rightly (44%), where always saying “no selectivity” gets 25."], "doubts": ["This is one patch of 1.2 nm² of one glass, whose sites differ from each other and from other patches'."], "on_the_full_layer": {"the_layer_alone": {"room_above_the_roomiest_site_Å": 3.0, "gap_eV": {"r²SCAN+rVV10": 4.29, "HSE06-D3(BJ)": 4.88}, "band_edges_from_the_vacuum_eV": {"r²SCAN+rVV10": {"highest_filled": -4.86, "lowest_empty": -0.58}, "HSE06-D3(BJ)": {"highest_filled": -5.52, "lowest_empty": -0.64}}, "dipole_e_Å": 0.98}, "binding": {"doubts": ["Some of these results are doubtful; see the notes after them."], "value": {"quantity": "adsorption energy of the whole precursor, which is negative where it binds", "eV": {"r²SCAN+rVV10": -0.92, "HSE06-D3(BJ)": -0.95, "optB88-vdW": -1.28, "rev-vdW-DF2": -0.81, "ωB97M-V": -1.05}, "agreement": "The slab's 5 methods with dispersion agree on the sign, and span 0.47 eV, or 51% of r²SCAN+rVV10's value."}, "held_by": "no bond or hydrogen bond, going by distances", "shortest_distances_Å": {"its Hf to an inhibitor's H": 3.27}, "height_of_its_Hf_above_the_undisturbed_layer's_highest_heavy_atom_Å": 2.9, "bader_charge_of_the_bound_molecule_e": 0.0, "notes_on_the_results": {"doubts": ["The bound precursor comes within 2.5 Å of its periodic image, so its energy includes that contact."]}}, "reactions": [{"sort": "exchange of its OtBu with the face's O–H"}, {"sort": "an attack across the Si–O bond that anchors the inhibitor"}], "not_searched": ["The clean face's reaction Hf(OtBu)₄ → Hf(OtBu)₃* + OtBu* wasn't searched here."], "rates": {"celsius": [150, 250, 350], "gas_pressure_Pa": 10, "log10_collisions_with_a_site_per_second": [4.1, 4.0, 4.0], "the_whole_molecule": {"vibrations": "estimated", "entropy_of_adsorption_J_per_mol_K_at_250_C_and_1_bar": -249, "desorption": {"log10_rate_constant_per_second": {"r²SCAN+rVV10": [11.2, "at once", "at once"], "rev-vdW-DF2": [12.5, "at once", "at once"], "optB88-vdW": [6.9, 9.6, 11.4], "HSE06-D3(BJ)": [10.9, 12.8, "at once"], "ωB97M-V": [9.7, 11.8, "at once"], "spread": [5.6, null, null]}}, "log10_share_of_sites_taken_if_it_did_not_react": {"r²SCAN+rVV10": [-7.1, -9.0, -10.3], "rev-vdW-DF2": [-8.4, -10.1, -11.2], "optB88-vdW": [-2.8, -5.6, -7.4], "HSE06-D3(BJ)": [-6.8, -8.8, -10.1], "ωB97M-V": [-5.6, -7.8, -9.3], "spread": [5.6, 4.5, 3.8]}}}}, "on_the_layer_with_one_molecule_missing": {"the_layer_alone": {"room_above_the_roomiest_site_Å": 4.0, "gap_eV": {"r²SCAN+rVV10": 4.29, "HSE06-D3(BJ)": 5.03}, "band_edges_from_the_vacuum_eV": {"r²SCAN+rVV10": {"highest_filled": -4.99, "lowest_empty": -0.7}, "HSE06-D3(BJ)": {"highest_filled": -5.66, "lowest_empty": -0.63}}, "dipole_e_Å": 0.9}, "binding": {"doubts": ["Some of these results are doubtful; see the notes after them."], "value": {"quantity": "adsorption energy of the whole precursor, which is negative where it binds", "eV": {"r²SCAN+rVV10": -1.15, "HSE06-D3(BJ)": -1.21, "optB88-vdW": -1.58, "rev-vdW-DF2": -1.02, "ωB97M-V": -1.29}, "agreement": "The slab's 5 methods with dispersion agree on the sign, and span 0.56 eV, or 49% of r²SCAN+rVV10's value."}, "held_by": "no bond or hydrogen bond, going by distances", "shortest_distances_Å": {"its H to an inhibitor's H": 2.11}, "height_of_its_Hf_above_the_undisturbed_layer's_highest_heavy_atom_Å": 1.5, "bader_charge_of_the_bound_molecule_e": 0.01, "notes_on_the_results": {"doubts": ["The bound precursor comes within 2.7 Å of its periodic image, so its energy includes that contact."]}}, "reactions": [{"sort": "exchange of its OtBu with the face's O–H"}, {"sort": "an attack across the Si–O bond that anchors the inhibitor"}], "not_searched": ["The clean face's reaction Hf(OtBu)₄ → Hf(OtBu)₃* + OtBu* wasn't searched here."], "rates": {"celsius": [150, 250, 350], "gas_pressure_Pa": 10, "log10_collisions_with_a_site_per_second": [4.1, 4.0, 4.0], "the_whole_molecule": {"vibrations": "estimated", "entropy_of_adsorption_J_per_mol_K_at_250_C_and_1_bar": -249, "desorption": {"log10_prefactor_per_second_at_250_C": 20.8, "arrhenius_activation_energy_eV_at_250_C": {"r²SCAN+rVV10": 1.04, "rev-vdW-DF2": 0.91, "optB88-vdW": 1.47, "HSE06-D3(BJ)": 1.1, "ωB97M-V": 1.17}, "log10_rate_constant_per_second": {"r²SCAN+rVV10": [8.5, 10.8, 12.4], "rev-vdW-DF2": [10.0, 12.1, "at once"], "optB88-vdW": [3.3, 6.7, 8.9], "HSE06-D3(BJ)": [7.7, 10.2, 11.9], "ωB97M-V": [6.8, 9.5, 11.3], "spread": [6.7, 5.4, null]}}, "log10_share_of_sites_taken_if_it_did_not_react": {"r²SCAN+rVV10": [-4.4, -6.8, -8.4], "rev-vdW-DF2": [-5.9, -8.1, -9.5], "optB88-vdW": [-0.1, -2.6, -4.9], "HSE06-D3(BJ)": [-3.7, -6.2, -7.9], "ωB97M-V": [-2.7, -5.5, -7.3], "spread": [5.8, 5.5, 4.6]}}}}, "run_times": ["annealing of the layer with the learned potential PET-MAD and D3(BJ), 2 runs (145 to 165 atoms): 1,157 to 1,315 s each on 16 vCPUs (AMD EPYC).", "search for the precursor's poses on the layer with the learned potential PET-MAD and D3(BJ), 2 runs (202 to 222 atoms): 889 to 1,601 s each on 16 vCPUs (AMD EPYC, Intel Xeon).", "search for the precursor's reaction in the layer with the learned potential PET-MAD and D3(BJ), 6 runs (202 to 222 atoms): 2,495 to 7,072 s each on 16 vCPUs (AMD EPYC, Intel Xeon).", "r²SCAN+rVV10 relaxation of a molecule in the DFT code, with the learned potential PET-MAD choosing the steps (57 atoms): 172 s on 16 vCPUs (AMD EPYC).", "r²SCAN+rVV10 single point of a molecule in the DFT code, with a search for lower electronic states (57 atoms): 72 s on 16 vCPUs (AMD EPYC).", "r²SCAN+rVV10 relaxation, with the learned potential PET-MAD choosing the steps, 20 runs (145 to 222 atoms): 28 to 419 s each on 16 vCPUs (AMD EPYC, Intel Xeon).", "anneals by molecular dynamics, and relaxations with a learned potential, and not DFT, 7 runs (202 to 222 atoms): 105 to 285 s each on one shared H100.", "r²SCAN+rVV10 single point, with a search for lower electronic states, 14 runs (145 to 222 atoms): 147 to 547 s each on 16 vCPUs (AMD EPYC, Intel Xeon).", "r²SCAN+rVV10 held relaxation, with the learned potential PET-MAD choosing the steps, 2 runs (202 to 222 atoms): 90 to 257 s each on 16 vCPUs (AMD EPYC, Intel Xeon).", "r²SCAN+rVV10 search for a saddle in the DFT code, with the learned potential PET-MAD choosing the steps, 6 runs (202 to 222 atoms): 131 to 631 s each on 16 vCPUs (AMD EPYC, Intel Xeon).", "rev-vdW-DF2 single point, with a search for lower electronic states, 2 runs (145 to 165 atoms): 85 to 183 s each on 16 vCPUs (AMD EPYC, Intel Xeon).", "optB88-vdW single point, with a search for lower electronic states, 2 runs (145 to 165 atoms): 104 to 121 s each on 16 vCPUs (AMD EPYC, Intel Xeon).", "HSE06-D3(BJ) single point, with a search for lower electronic states (165 atoms): 1,017 s on 16 vCPUs (Intel Xeon).", "ωB97M-V single point, with a search for lower electronic states (165 atoms): 6,016 s on 16 vCPUs (Intel Xeon).", "rev-vdW-DF2 single point of a molecule in the DFT code, with a search for lower electronic states (57 atoms): 38 s on 16 vCPUs (AMD EPYC).", "optB88-vdW single point of a molecule in the DFT code, with a search for lower electronic states (57 atoms): 37 s on 16 vCPUs (AMD EPYC).", "HSE06-D3(BJ) single point of a molecule in the DFT code, with a search for lower electronic states (57 atoms): 13 s on one H200.", "ωB97M-V single point of a molecule in the DFT code, with a search for lower electronic states (57 atoms): 29 s on one H200.", "rev-vdW-DF2 single points on 4 structures in the DFT code, with a search for lower electronic states (222 atoms): 624 s on 16 vCPUs (Intel Xeon).", "optB88-vdW single points on 4 structures in the DFT code, with a search for lower electronic states (222 atoms): 368 s on 16 vCPUs (AMD EPYC).", "HSE06-D3(BJ) single points on 4 structures in the DFT code, with a search for lower electronic states (222 atoms): 6,160 s on 16 vCPUs (Intel Xeon).", "a run of the DFT code that needed more memory, 2 runs (202 to 222 atoms): 8,323 to 9,616 s each on 16 vCPUs (AMD EPYC).", "ωB97M-V single points on 4 structures in the DFT code, with a search for lower electronic states (222 atoms): 6,943 s on 32 vCPUs (Intel Xeon).", "r²SCAN+rVV10 relaxation of a molecule in the DFT code, with the learned potential PET-MAD choosing the steps (15 atoms): 19 s on 8 vCPUs (AMD EPYC).", "r²SCAN+rVV10 single point of a molecule in the DFT code, with a search for lower electronic states (15 atoms): 23 s on 8 vCPUs (AMD EPYC).", "HSE06-D3(BJ) single point, with a search for lower electronic states (145 atoms): 20 s on one H200.", "ωB97M-V single point, with a search for lower electronic states (145 atoms): 53 s on one H200.", "rev-vdW-DF2 single point of a molecule in the DFT code, with a search for lower electronic states (15 atoms): 16 s on 8 vCPUs (AMD EPYC).", "optB88-vdW single point of a molecule in the DFT code, with a search for lower electronic states (15 atoms): 22 s on 8 vCPUs (AMD EPYC).", "HSE06-D3(BJ) single point of a molecule in the DFT code, with a search for lower electronic states (15 atoms): 22 s on 8 vCPUs (AMD EPYC).", "ωB97M-V single point of a molecule in the DFT code, with a search for lower electronic states (15 atoms): 65 s on 8 vCPUs (AMD EPYC).", "rev-vdW-DF2 single points on 7 structures in the DFT code, with a search for lower electronic states (202 atoms): 665 s on 16 vCPUs (Intel Xeon).", "optB88-vdW single points on 7 structures in the DFT code, with a search for lower electronic states (202 atoms): 637 s on 16 vCPUs (AMD EPYC).", "HSE06-D3(BJ) single points on 7 structures in the DFT code, with a search for lower electronic states (202 atoms): 6,045 s on 16 vCPUs (Intel Xeon).", "ωB97M-V single points on 7 structures in the DFT code, with a search for lower electronic states (202 atoms): 25,418 s on 32 vCPUs (Intel Xeon)."]}